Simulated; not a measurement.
{"material": "Al0.67Sc0.33N with Y on 16.7% of the cation sites, as a (0001) film at -2% biaxial strain", "wanted": "its permittivity, stiffness and piezoelectric constants", "series": ["Wurtzites with 8 Y on cation sites, in a cell of 48 formula units, as a film at -2% strain: the host changes", "Al0.67Sc0.33N with 8 X on cation sites, in a cell of 48 formula units, as a film at -2% strain: the element X changes", "Al0.67Sc0.33N with n Y on cation sites, in a cell of 48 formula units, as a film at -2% strain: the number n changes", "Al0.67Sc0.33N with 8 Y on cation sites, in a cell of 48 formula units, as a film: the strain changes"], "method": "Plane-wave PAW DFT in our DFT code, at 0 K, in a neutral periodic cell of 48 formula units, Al24Sc16Y8N48, with a smooth cutoff centred at 570 eV (510 in HSE06). Structures were searched with the learned potential PET-MAD, and relaxed on the forces of r²SCAN+rVV10. The cations are in one fixed quasi-random arrangement. The film is a bulk cell with no surfaces, whose plane is held at this strain from the same composition's stress-free wurtzite phase (positive is tensile). Its height is free. Values in r²SCAN, PBEsol and LDA are each relaxed again in that functional, on its own lattice. Gaps are between the last filled and the first empty level on four k-points that include Γ, after a search for lower electronic states, and HSE06's are on the r²SCAN+rVV10 structures. Optical permittivities and Born charges are by perturbation theory, on k-points that our DFT code refines. The ions' harmonic response, the stiffness and the Berry phases are by finite differences on the k-point (¼, ¼, ¼).", "definitions": "Permittivities are relative and at fixed strain, stiffnesses are at fixed field, and piezoelectric constants are the proper ones. All are those of one domain, with no part from moving walls, hopping defects or a change of phase. Axis 3 is c, from a cation to the anion that it bonds along c, and the tensors are averaged about it. d33f = e33/C33 and e31f = e31 − e33·C13/C33 are a clamped film's, kt² = e33²/(e33² + ε₀·ε33·C33), and the sound speed is the longitudinal one at open circuit. Stiffnesses are the slopes of the stress in the strained state, and C13 is that of σ3. The effective polar frequency is that at which one vibration with all the Born charges' strength would give the ions' part of the permittivity. The shifts are means along axis 3, for a field or a strain along it, and linearity is tested only there. Coordinations are Hoppe's effective ones.", "known_errors": ["Mean errors of r²SCAN+rVV10 against measurements at room temperature, with marks that were set beforehand: undoped wurtzites' stiffness, 5% on 15 values (mark 10%); undoped wurtzites' piezoelectric constants, 17% on 6 values (mark 20%); undoped wurtzites' static permittivity, 8% on 5 values (mark 15%); AlScN's stiffness, 5% on 14 values (mark 10%) and 8% on 6 changes with doping (mark 50%); AlScN's piezoelectric constants e, 10% on 11 values (mark 20%) and 22% on 2 changes with doping (mark 50%); AlScN's piezoelectric constants d, 13% on 7 values (mark 30%); d33 in wurtzite alloys other than AlScN, 57% on 4 values (mark 30%), which misses; their gain in d33, 37% on 6 changes with doping (mark 50%); AlN alloys' coupling, 36% on 7 values (mark 30%) and 65% on 2 changes with doping (mark 50%), which misses; AlN alloys' sound speed, 6% on 5 values (mark 7%) and 20% on 3 changes with doping (mark 50%); AlN alloys' static permittivity, 19% on 8 values (mark 20%); wurtzites' optical permittivity, 12% on 11 values (mark 10%) and 37% on 5 changes with doping (mark 50%), which misses.", "For AlN and its alloys alone, the sizes were off by these amounts: static permittivity −35 to +15% (9 values); constants e −13 to +24% (14 values); constants d −22 to +28% (9 values); coupling −4 to +94% (7 values); stiffness −16 to +14% (19 values); optical permittivity −6 to −3% (3 values).", "Most alloys' measured values are films' or resonators', and laboratories differ by up to about half, so that error may not all be the method's. Strained films, GaN's piezoelectric constants and hosts other than AlN, GaN and ZnO weren't checked against measurements.", "Against denser k-meshes, in three alloys, the semilocal permittivities, stiffnesses and e33 moved by 0.2% at most, and the shears' e by under 2%.", "In 8 polar cells VASP, along our DFT code's patterns of shifts, differed on average by 12.6% in the ions' part of ε33, 1.2% in e33 and 0.3% in C33.", "In 12 nitride alloys, the standard deviation between two or three quasi-random arrangements was 0 to 8% in e33, 1 to 12% in d33f and 0 to 5% in ε33."], "phases": {"wurtzite": {"static_permittivity_33": {"r²SCAN+rVV10": 13.98, "r²SCAN": 13.95, "PBEsol": 15.01, "LDA": 14.88}, "static_permittivity_11": {"r²SCAN+rVV10": 10.49, "r²SCAN": 10.51, "PBEsol": 11.07, "LDA": 10.91}, "optical_permittivity_33": {"r²SCAN+rVV10": 5.54, "r²SCAN": 5.51, "PBEsol": 6.1, "LDA": 6.07}, "optical_permittivity_11": {"r²SCAN+rVV10": 5.39, "r²SCAN": 5.36, "PBEsol": 5.88, "LDA": 5.87}, "e33_C_per_m2": {"r²SCAN+rVV10": 2.32, "r²SCAN": 2.2, "PBEsol": 2.49, "LDA": 2.66}, "e31_C_per_m2": {"r²SCAN+rVV10": -0.82, "r²SCAN": -0.79, "PBEsol": -0.83, "LDA": -0.87}, "e15_C_per_m2": {"r²SCAN+rVV10": -0.41, "r²SCAN": -0.39, "PBEsol": -0.38, "LDA": -0.39}, "d33f_pm_per_V": {"r²SCAN+rVV10": 11.65, "r²SCAN": 10.95, "PBEsol": 14.06, "LDA": 14.7}, "e31f_C_per_m2": {"r²SCAN+rVV10": -2.37, "r²SCAN": -2.22, "PBEsol": -2.68, "LDA": -2.93}, "thickness_coupling_kt2_percent": {"r²SCAN+rVV10": 17.9, "r²SCAN": 16.3, "PBEsol": 20.9, "LDA": 22.9}, "C33_GPa": {"r²SCAN+rVV10": 199, "r²SCAN": 201, "PBEsol": 177, "LDA": 181}, "C11_GPa": {"r²SCAN+rVV10": 261, "r²SCAN": 262, "PBEsol": 250, "LDA": 261}, "C12_GPa": {"r²SCAN+rVV10": 155, "r²SCAN": 151, "PBEsol": 151, "LDA": 161}, "C13_GPa": {"r²SCAN+rVV10": 134, "r²SCAN": 131, "PBEsol": 131, "LDA": 140}, "C44_GPa": {"r²SCAN+rVV10": 79, "r²SCAN": 78, "PBEsol": 76, "LDA": 81}, "sound_speed_along_c_km_per_s": {"r²SCAN+rVV10": 7.95, "r²SCAN": 7.94, "PBEsol": 7.64, "LDA": 7.72}, "gap_eV": {"r²SCAN+rVV10": 3.23, "r²SCAN": 3.26, "PBEsol": 2.82, "LDA": 2.78, "HSE06": 4.08}, "lattice_constants_A": {"r²SCAN+rVV10": [3.336, 5.156], "r²SCAN": [3.336, 5.18], "PBEsol": [3.344, 5.119], "LDA": [3.324, 5.054]}, "what_explains_them_in_r²SCAN+rVV10": {"c_over_a": 1.545, "mean_u": 0.3948, "least_and_most_buckling_of_a_column_A": [0.32, 0.72], "volume_per_cation_site_A3": 24.84, "density_g_per_cm3": 3.83, "by_element": {"Al": {"coordination": 4.0, "bond_A": 1.909, "bader_charge_e": 2.49, "born_charge_11_33_e": [2.67, 2.69], "shift_against_N_pm_per_MV_per_cm": 0.27, "shift_against_N_pm_per_percent_of_strain": 0.86}, "Sc": {"coordination": 4.0, "bond_A": 2.085, "bader_charge_e": 1.87, "born_charge_11_33_e": [3.04, 3.26], "shift_against_N_pm_per_MV_per_cm": 0.46, "shift_against_N_pm_per_percent_of_strain": 2.02}, "Y": {"coordination": 4.0, "bond_A": 2.213, "bader_charge_e": 1.96, "born_charge_11_33_e": [3.25, 3.36], "shift_against_N_pm_per_MV_per_cm": 0.5, "shift_against_N_pm_per_percent_of_strain": 2.26}, "N": {"coordination": 3.6, "bond_A": 1.979, "bader_charge_e": -2.19, "born_charge_11_33_e": [-2.89, -2.99]}}, "mean_stress_in_the_plane_GPa": -4.4, "effective_polar_frequency_11_33_per_cm": [566, 454], "ions'_part_of_the_permittivity_33": {"linear": 8.44, "between fields of ±1 MV/cm": 8.42}, "with_the_ions_clamped": {"e33_C_per_m2": -0.61, "C33_GPa": 340}, "ions'_part_of_e33_C_per_m2": {"linear": 2.92, "between strains of ±0.5%": 2.93}}}}, "changes": {"from": "Al0.67Sc0.33N with Y on 16.7% of the cation sites, as a (0001) film at 0% biaxial strain", "the wurtzite phase's static permittivity along c": {"r²SCAN+rVV10": -1.79, "r²SCAN": -1.71, "PBEsol": -2.21, "LDA": -2.28, "methods_agree_on_the_sign": "yes"}, "the wurtzite phase's e33, in C/m²": {"r²SCAN+rVV10": -0.62, "r²SCAN": -0.62, "PBEsol": -0.71, "LDA": -0.72, "methods_agree_on_the_sign": "yes"}, "the wurtzite phase's d33 with its plane clamped, in pm/V": {"r²SCAN+rVV10": -5.84, "r²SCAN": -5.61, "PBEsol": -7.77, "LDA": -7.67, "methods_agree_on_the_sign": "yes"}, "the wurtzite phase's thickness coupling kt², in %": {"r²SCAN+rVV10": -9.0, "r²SCAN": -8.9, "PBEsol": -10.5, "LDA": -10.3, "methods_agree_on_the_sign": "yes"}, "the wurtzite phase's C33, in GPa": {"r²SCAN+rVV10": 31, "r²SCAN": 31, "PBEsol": 30, "LDA": 30, "methods_agree_on_the_sign": "yes"}}, "r²SCAN+rVV10_structure_of_the_wurtzite_phase": {"cell_A": [[10.008, 0.0, 0.0], [0.0, 11.556, 0.0], [0.0, 0.0, 10.311]], "fractional_positions": {"Al": "0.0007 0.0090 0.0040; 0.1644 0.2381 0.0145; 0.9914 0.1550 0.2476; 0.9941 0.0069 0.4998; 0.9970 0.1530 0.7540; 0.1606 0.9295 0.2533; 0.0063 0.5062 0.5096; 0.0015 0.6771 0.7636; 0.1590 0.9241 0.7538; 0.3444 0.1628 0.2561; 0.5064 0.4063 0.2650; 0.5144 0.2502 0.4956; 0.3411 0.4958 0.0194; 0.4956 0.7536 0.0078; 0.5039 0.9214 0.2524; 0.4939 0.7517 0.4990; 0.4904 0.9159 0.7555; 0.8396 0.2392 0.0012; 0.6677 0.1687 0.2454; 0.8324 0.2416 0.4999; 0.6716 0.1565 0.7569; 0.8314 0.9316 0.2503; 0.6648 0.4947 0.5028; 0.8424 0.9258 0.7621", "Sc": "0.1701 0.4088 0.2308; 0.9988 0.4911 0.9994; 0.1691 0.7605 0.9837; 0.1650 0.7603 0.5128; 0.3248 0.9979 0.0090; 0.4936 0.2492 0.9981; 0.3362 0.9928 0.4846; 0.3311 0.1569 0.7432; 0.4979 0.4063 0.7294; 0.3358 0.6801 0.2374; 0.3363 0.5084 0.4781; 0.3359 0.6699 0.7540; 0.6629 0.0010 0.9881; 0.8326 0.3987 0.2659; 0.8319 0.7651 0.0006; 0.6559 0.6679 0.2498", "Y": "0.1627 0.2448 0.4811; 0.1768 0.4147 0.7648; 0.0037 0.6724 0.2414; 0.6655 0.0154 0.5048; 0.8420 0.3994 0.7269; 0.6634 0.4908 0.9998; 0.8312 0.7567 0.4995; 0.6619 0.6761 0.7474", "N": "0.9985 0.0008 0.1885; 0.1669 0.2251 0.2067; 0.9751 0.1584 0.4299; 0.1549 0.4298 0.4384; 0.9999 0.9988 0.6891; 0.1491 0.2352 0.6969; 0.0026 0.1665 0.9446; 0.1818 0.4045 0.9923; 0.9903 0.4878 0.1943; 0.1751 0.7798 0.1838; 0.0097 0.6592 0.4543; 0.1476 0.9301 0.4371; 0.0096 0.5246 0.6985; 0.1590 0.7612 0.7240; 0.9972 0.6663 0.9532; 0.1506 0.9342 0.9356; 0.3358 0.0025 0.2171; 0.5003 0.2491 0.2008; 0.3636 0.1666 0.4408; 0.5117 0.4079 0.4515; 0.3276 0.9861 0.6941; 0.5183 0.2284 0.6821; 0.3199 0.1664 0.9469; 0.4745 0.4146 0.9313; 0.3558 0.4955 0.2073; 0.5005 0.7705 0.1875; 0.3348 0.6848 0.4415; 0.5058 0.9015 0.4330; 0.3404 0.5077 0.6769; 0.4862 0.7697 0.6805; 0.3445 0.6554 0.9650; 0.4856 0.9039 0.9384; 0.6620 0.0074 0.2024; 0.8344 0.2300 0.1839; 0.6733 0.1944 0.4249; 0.8413 0.4139 0.4779; 0.6635 0.9914 0.7291; 0.8322 0.2082 0.6805; 0.6751 0.1747 0.9386; 0.8429 0.3923 0.9435; 0.6617 0.4863 0.2155; 0.8194 0.7719 0.2084; 0.6440 0.6542 0.4590; 0.8452 0.9338 0.4322; 0.6625 0.4953 0.6891; 0.8524 0.7681 0.7198; 0.6558 0.6795 0.9653; 0.8471 0.9357 0.9442"}}, "run_times": ["one phase's search with PET-MAD, and its r²SCAN+rVV10 relaxations in our DFT code, 2 runs (96 atoms): 206 to 239 s each on 8 vCPUs (AMD EPYC).", "one phase's r²SCAN+rVV10 relaxations in our DFT code as a clamped film, with starts and steps from PET-MAD (96 atoms): 292 s on 8 vCPUs (Intel Xeon).", "r²SCAN+rVV10 relaxations and responses to fields and strains, for 1 phase, in our DFT code (96 atoms): 764 s on 16 vCPUs (AMD EPYC).", "the phases relaxed again in r²SCAN, in our DFT code, with steps from PET-MAD (96 atoms): 94 s on 8 vCPUs (Intel Xeon).", "r²SCAN relaxations and responses to fields and strains, for 1 phase, in our DFT code (96 atoms): 978 s on 16 vCPUs (AMD EPYC 9755).", "the phases relaxed again in PBEsol, in our DFT code, with steps from PET-MAD (96 atoms): 95 s on 8 vCPUs (Intel Xeon).", "PBEsol relaxations and responses to fields and strains, for 1 phase, in our DFT code (96 atoms): 298 s on 16 vCPUs (AMD EPYC).", "the phases relaxed again in LDA, in our DFT code, with steps from PET-MAD (96 atoms): 200 s on 8 vCPUs (Intel Xeon).", "LDA relaxations and responses to fields and strains, for 1 phase, in our DFT code (96 atoms): 530 s on 16 vCPUs (Intel Xeon).", "HSE06 single points in our DFT code, with a search for lower electronic states (96 atoms): 12 s on one H100."]}